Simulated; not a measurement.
{"formula": "MnCr2O4", "space_group": "Fd-3m", "property": "refractive index and optical absorption", "method": {"name": "r²SCAN+U by independent particles, moved to HSE06's gap, without excitons, local fields, phonons or spin–orbit coupling", "program": "dft", "known_error": "We have no test on magnets, and in our tests on 54 other crystals with direct gaps over 1.2 eV, it missed the refractive index measured below the gap by 3% on average."}, "notes": ["In a magnet one shift for all transitions is crude, and those within an ion's own shell, which colour many such crystals, are missing.", "The onsets share the error of HSE06's gap. In our tests on 44 magnetic insulators of 3d metals, HSE06 missed the measured gap, mostly an edge of absorption, by 0.7 eV on average, and was usually too wide.", "The remaining notes are on the crystal's structure and ground state.", "In our tests on oxides, the gap in r²SCAN with a U missed measured ones by 0.5 eV on average, and was about as often too wide as too narrow.", "r²SCAN+U can choose the wrong magnetic order, or give one to a crystal that really has none."], "caution": "The crystal's structure or ground state is in some doubt; see the notes after the results.", "structure": {"origin_choice": 2, "cell": {"a": 8.45}, "sites": [["Mn", "8a", 0.125, 0.125, 0.125], ["Cr", "16d", 0.5, 0.5, 0.5], ["O", "32e", 0.2641, 0.2641, 0.2641]], "relaxed_in": "r²SCAN+U (U = 1.7 eV on Mn and 1 eV on Cr)", "starting_structure": "a measured one from the Crystallography Open Database"}, "values": {"refractive_index_at_long_wavelengths": 2.11, "electronic_permittivity": 4.45, "refractive_index_at_589_nm": 2.17, "abbe_number": 26, "onset_of_direct_absorption_at_1_per_μm_eV": 4.17, "onset_above_band_gap_eV": 0.26, "onset_of_direct_absorption_at_10_per_μm_eV": 4.57, "direct_absorption_at_589_nm_per_μm": 0, "efficiency_of_an_ideal_solar_cell_0.5_μm_thick_by_direct_absorption_percent": 0.0}, "ground_state": {"method": "r²SCAN+U", "program": "dft", "energy_above_hull_meV_per_atom": 0, "magnetic_order": "ferrimagnetic"}, "notes_on_the_results": {"notes": ["Every transition is moved up by 1.04 eV, which makes the least direct gap 3.98 eV, as in HSE06. The band gap in HSE06 is 3.92 eV, and without a phonon or the flip of a spin nothing is absorbed between the two.", "The transition across r²SCAN+U's least direct gap, at X, is weak: its Kane energy 2|p|²/m is 0.08 eV, as a mean over polarisations. Several states lie at each end, and the Kane energy is summed over those at one end. The first transition at that point whose mean Kane energy is 1 eV or more lies 1.88 eV higher.", "Up to 11 eV, the mean ε₂, smoothed, has peaks of 6.8 at 7.3 eV, 6.0 at 8.1 eV, 5.6 at 8.7 eV and 6.1 at 9.7 eV.", "The remaining notes are on the crystal's structure and ground state.", "The lowest calculated mixture of competing phases rests on the fitted energy of Cr, with which that metal's compounds are usually off by 0.1 eV for each of its atoms, and seldom by over 0.3. Alloys and other metal-rich compounds of Cr are left out in r²SCAN+U, and one of them might lower the mixture."]}, "run_times": {"this_property": ["HSE06 single point (14 atoms, 4×4×4 k-mesh, spin-polarised): 20 s on 16 vCPUs (AMD EPYC).", "r²SCAN+U single point with independent-particle optics, 2 runs (14 atoms, 7×7×7 k-mesh, spin-polarised): 62 s (1 k-point for the optics, 51 empty bands) and 8.4 min (67 empty bands) on 4 vCPUs.", "Together these used 43 vCPU-minutes."]}}